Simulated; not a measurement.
{"formula": "HgPu2F7", "space_group": "P-1", "property": "magnetic ground state among collinear orders", "method": {"name": "r²SCAN+U (U = 1 eV on Pu)", "program": "dft", "known_error": "Our tests don't give its error for the magnetic order of a compound of Np or Pu, and it can choose the wrong order, or give one to a crystal that really has none."}, "notes": ["The moments are spins alone, and a site's is that within a sphere whose radius is about 0.4 of its atom's shortest bond.", "The values with spin–orbit coupling rest on a further run, with no atom moved and the spins started along c. All the others leave it out. A small change in an actinide's spin doesn't show that the coupling matters little.", "The polarisation is averaged over about 0.1 eV.", "The moments on plutonium are the spins alone, without the orbital moment, which opposes the spin and is usually as large or larger. The real moments on plutonium, and their order, may be quite different, or they may vanish. With five 5f electrons plutonium's real moment is about 1 μB at most, and with six it is zero, so a larger spin here doesn't mean a larger real moment."], "caution": "Some of these results are doubtful; see the notes after them.", "structure": {"cell": {"a": 4.489, "b": 6.96, "c": 7.04, "alpha": 118.29, "beta": 92.09, "gamma": 91.15}, "sites": [["Hg", "1a", 0, 0, 0], ["Pu", "2i", 0.4824, 0.6273, 0.307], ["F", "1f", 0.5, 0, 0.5], ["F", "2i", 0.0156, 0.3465, 0.7225], ["F", "2i", 0.3186, 0.632, 0.6096], ["F", "2i", 0.4904, 0.3146, 0.9852]], "relaxed_in": "r²SCAN+U (U = 1 eV on Pu)", "starting_structure": "a calculated one from the Alexandria database"}, "values": {"magnetic_order": "ferromagnetic", "kind_of_order_is_decided_in_this_method": false, "net_moment_μB_per_formula_unit": 9.0, "magnetisation_T": 0.54, "site_moments_μB": {"Pu": 4.0}, "spin_polarisation_at_fermi_level_percent": 100, "whole_band_gap_of_the_insulating_spin_eV": 2.59, "with_spin_orbit": {"sizes_of_spin_moments_μB": {"Pu": 3.84}, "net_spin_moment_μB_per_formula_unit": 8.7}, "without_it_on_the_same_k_points": {"sizes_of_spin_moments_μB": {"Pu": 4.0}, "net_spin_moment_μB_per_formula_unit": 9.0}, "list_of_orders": [{"order": "parallel spins", "energy_meV_per_magnetic_atom": 0}, {"order": "spins opposed in none of the Pu–Pu pairs at 3.83 Å, all at 4.49 Å and none at 4.57 Å", "energy_meV_per_magnetic_atom": 1.5}, {"order": "spins opposed in none of the Pu–Pu pairs at 3.83 Å, none at 4.49 Å and all at 4.57 Å", "energy_meV_per_magnetic_atom": 1.8}, {"order": "spins opposed in none of the Pu–Pu pairs at 3.83 Å, all at 4.49 Å and all at 4.57 Å", "energy_meV_per_magnetic_atom": 2.7}]}, "ground_state": {"method": "r²SCAN+U", "program": "dft", "energy_above_hull_meV_per_atom": 145}, "notes_on_the_results": {"notes": ["By their coarse meshes of k-points, the list's energies can be several meV off.", "The crystal's relaxation moved far from the starting structure.", "The crystal's relaxation began in space group Cmmm with 10 atoms in the primitive cell, and didn't keep that symmetry.", "The magnetic order is undecided, since the lowest states are too close to rank with confidence. One of them has opposed spins and no net moment, and the values are for another. The pairs that F bridges at over 140° are Pu–F–Pu at 4.49 Å (163°) and 4.57 Å (180°).", "This is the lowest state found from 17 collinear starts. The list's distances and energies, per Pu, are from rougher runs with fewer k-points, on the structure relaxed from parallel spins. With the two compared states relaxed and with the full k-points, the best other state lies 1.4 meV per Pu higher. The list leaves out further states, from +6.2 up.", "The electrons with a U may settle in several states, and this is the lowest that a search found in this cell. The orbitals with a U have less symmetry than the starting structure, and the atoms were free to follow. An order of f orbitals can distort a crystal far more here than it really does.", "It is a half-metal, with its gap in the minority spin.", "The crystal comes out as a metal with its U, which suits insulators: a U favours moments, and an order of charges or orbitals that would open a gap can be missed."]}}